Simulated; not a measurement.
{"formula": "PtSnSi", "space_group": "R-3m", "property": "electric field gradients and quadrupole couplings", "method": {"name": "r²SCAN", "program": "dft", "known_error": "These runs use's own PAW data, which differ from the ground state's."}, "notes": ["The gradients are for atoms at rest. Vzz is the tensor's principal value of largest size.", "Spin–orbit coupling is left out, which can move the gradients at and beside Pt and Sn. In our tests it moved some heavy elements' by next to nothing, and Bi's in Bi₂Se₃ by over half.", "We haven't compared a gradient at Pt with measurement, so the known error doesn't cover it.", "The remaining notes are on the crystal's structure and ground state.", "r²SCAN puts grey tin, the reference for Sn, about 0.1 eV per atom too far below white tin, the metal (against the real difference in Mehl et al., arXiv:2010.07168). So a metal's formation energy can be about 0.1 eV too high for each Sn atom, as our fit to measured intermetallics also finds, with a wide scatter. That changes its energy above the hull only where elemental Sn is a competing phase."], "caution": "Some of these results are doubtful; see the notes after them.", "values": {"sites": {"Pt": {"Vzz_1e21_V_per_m2": -3.42, "asymmetry": 0.0, "Vzz_axis": "along c (towards a neighbouring Si)"}, "Sn": {"Vzz_1e21_V_per_m2": -0.24, "asymmetry": 0.0}, "Si": {"Vzz_1e21_V_per_m2": 0.24, "asymmetry": 0.0}}}, "structure": {"cell": {"a": 3.932, "c": 26.638}, "sites": [["Pt", "6c", 0, 0, 0.1055], ["Sn", "6c", 0, 0, 0.377], ["Si", "6c", 0, 0, 0.1969]], "relaxed_in": "r²SCAN", "starting_structure": "a calculated one from the Alexandria database"}, "ground_state": {"method": "r²SCAN", "program": "dft", "energy_above_hull_meV_per_atom": 32, "magnetic_order": "none"}, "notes_on_the_results": {"notes": ["By Löwdin's projections in the DFT code, Pt's d orbitals hold 8.94 electrons, and dxy + dx²−y² − (dxz + dyz)/2 − dz² is +0.04, with z along the axis of Vzz. These counts move charge from anions to cations, so they compare only between sites with like neighbours, and to about 0.03 electron. A positive imbalance makes Vzz more positive, but uneven p orbitals, which aren't counted, often outweigh it.", "The gradient at Pt is what is left of large parts that cancel.", "At Sn and Si, a coarser mesh of k-points may change the gradient by up to a quarter, or by 0.04 × 10²¹ V/m² where it is small."]}, "run_times": {"this_property": ["r²SCAN single point with electric field gradients (6 atoms, 4,096 k-points): 46 s on 4 vCPUs (Intel Xeon).", "r²SCAN single point with electric field gradients on a coarser k-mesh as a check (6 atoms, 2,000 k-points): 49 s on 4 vCPUs (Intel Xeon).", "r²SCAN single point (6 atoms, 800 k-points): 15 s on 4 vCPUs (AMD EPYC).", "Together these used 7.3 vCPU-minutes."]}}